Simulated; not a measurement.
{"formula": "TiVS3", "space_group": "R-3", "property": "band gap and magnetic moments under pressure", "method": {"name": "r²SCAN, from cells of slightly less and more volume with the shape and atoms relaxed, at 0 K", "program": "dft", "known_error": "In our tests of r²SCAN on nine mostly stiff crystals without moments, the gap's dE/d ln V was on average 1.0 eV from the measured one and its dE/dP 7 meV per GPa, though a soft crystal's error per GPa can be many times that, and those tests say nothing of a magnet's slopes."}, "notes": ["The remaining notes are on the crystal's structure and ground state.", "r²SCAN can choose the wrong magnetic order, or give one to a crystal that really has none."], "caution": "The crystal's structure or ground state is in some doubt; see the notes after the results.", "values": {"gap_slope_with_pressure_meV_per_GPa": -31.7, "gap_slope_with_log_volume_eV": 2.89, "least_direct_gap_slope_with_log_volume_eV": 2.89, "log_moment_slope_with_log_volume": 1.0, "hydrostatic_bulk_modulus_GPa": 91.2}, "structure": {"cell": {"a": 6.048, "c": 16.766}, "sites": [["Ti", "6c", 0, 0, 0.1651], ["V", "6c", 0, 0, 0.3384], ["S", "18f", 0.0039, 0.327, 0.7503]], "relaxed_in": "r²SCAN", "starting_structure": "a calculated one from the Alexandria database"}, "ground_state": {"method": "r²SCAN", "program": "dft", "energy_above_hull_meV_per_atom": 39, "band_gap_eV": 0.18, "magnetic_order": "antiferromagnetic"}, "notes_on_the_results": {"notes": ["With 1% less and more volume (steps of 0.01 in ln V), and the shape and atoms relaxed, in the same magnetic order, the pressure changes by +0.93 and −0.89 GPa, which is a bulk modulus of 91.2 GPa. Each 1% of volume changes a by 0.37% and c by 0.27%.", "The r²SCAN gap changes by −29 meV when squeezed and by +29 meV when stretched, so dE/d ln V is 2.89 eV and dE/dP is −31.7 meV per GPa.", "The least direct gap changes by −29 meV when squeezed and by +29 meV when stretched, so its dE/d ln V is 2.89 eV and its dE/dP is −31.7 meV per GPa.", "The integral of the spin density's size, which is 0.53 μB per atom, changes by −1.00% when squeezed and by +0.99% when stretched, so d ln m/d ln V is 1.00.", "The remaining notes are on the crystal's structure and ground state.", "The crystal's relaxation began in space group P-1 with 10 atoms in the primitive cell, and ended within 0.03 Å of the higher symmetry of space group R-3.", "Calculated moments can open a gap as narrow as this crystal's in one that is really a metal, as r²SCAN's do in TaSe₂, though a real gap may also be wider."]}, "run_times": {"this_property": ["r²SCAN relaxation in a fixed cell, 9 runs (20 atoms, 108 k-points, spin-polarised): from 13 s (2 steps) to 84 s (5 steps) on 16 vCPUs, summing to 7.1 min.", "r²SCAN single point with band energies, 3 runs (20 atoms, 108 k-points, bands at 228 k-points, spin-polarised): 62 to 86 s each on 16 vCPUs (Intel Xeon), summing to 3.5 min.", "Together these used 2.8 vCPU-hours."]}}